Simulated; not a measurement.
{"formula": "MgMnPt2", "space_group": "I4/mmm", "property": "relaxed structure and formation energy", "method": {"name": "r²SCAN", "program": "our DFT code", "known_error": "On magnetic metals in our tests, it missed measured formation enthalpies by 0.08 eV per atom and volumes by 2% on average. Its competing phases and elements may have used any of our builds. Put on one zero, their energies agreed within 0.13 meV per atom in nine of ten, but about one magnetic run in fifty ended in another state."}, "notes": ["A learned potential took the relaxation's first steps, and DFT finished it. No distortion of lower symmetry was looked for, except any that an order of spins or orbitals brings, so the crystal may be unstable against one.", "The values with spin–orbit coupling rest on a further run, with no atom moved and the spins started along c. All the others leave it out. In our tests on six compounds, our DFT code and VASP differed by 0.01 eV per atom on average in the coupling's effect on the formation energy.", "The hull is built from a list of measured and predicted phases of these elements, in the same method. Most of those were relaxed by a learned potential and then loosely by DFT, which in a few left the potential's cell as it was.", "In our tests the cohesive energies of 22 transition metals missed by 0.4 eV per atom on average, and a compound carries its elements' errors in proportion.", "The states at the Fermi level are averaged over about 0.1 eV.", "The formation energy is relative to hcp Mg, antiferromagnetic δ-Mn (lower in r²SCAN than its usual form) and fcc Pt.", "r²SCAN can give a metal moments that are too large, or that the real one lacks, and can choose the wrong order."], "values": {"formation_energy_eV_per_atom": -0.809, "energy_above_hull_meV_per_atom": 27, "cohesive_energy_eV_per_atom": 4.88, "band_gap_eV": 0.0, "states_at_fermi_level_per_eV_per_atom": 0.19, "unenhanced_sommerfeld_coefficient_mJ_per_K2_per_mol_of_atoms": 0.44, "density_g_per_cm3": 12.87, "volume_Å3_per_atom": 15.14, "magnetic_order": "antiferromagnetic", "kind_of_order_is_decided_in_this_method": true, "net_moment_μB_per_formula_unit": 0.0, "formation_energy_with_spin_orbit_eV_per_atom": -0.778, "band_gap_with_spin_orbit_eV": 0.0, "states_at_fermi_level_with_spin_orbit_per_eV_per_atom": 0.19, "dimensions_of_bonding": 3, "is_polar": false, "nearest_neighbours_Å": {"Mg–Pt": 2.72, "Mn–Pt": 2.72}, "neighbours": {"Mg": "8 Pt at 2.72 Å and 4 Mn at 2.92 Å [cuboctahedron]", "Mn": "8 Pt at 2.72 Å and 4 Mg at 2.92 Å [cuboctahedron]", "Pt": "4 Mg at 2.72 Å, 4 Mn at 2.72 Å and 4 Pt at 2.92 Å [cuboctahedron]"}, "lowest_mixture_of_other_formulas": [{"formula": "MgPt", "space_group": "P4/mmm", "share_of_atoms": 0.5, "formation_energy_eV_per_atom": -0.912, "structure_is_by_analogy": true}, {"formula": "MnPt", "space_group": "P4/mmm", "share_of_atoms": 0.5, "formation_energy_eV_per_atom": -0.76, "structure_is_from": "the Materials Project"}], "energy_above_that_mixture_meV_per_atom": 27}, "structure": {"cell": {"a": 4.125, "c": 7.119}, "sites": [["Mg", "2a", 0, 0, 0], ["Mn", "2b", 0, 0, 0.5], ["Pt", "4d", 0, 0.5, 0.25]], "relaxed_in": "r²SCAN", "before_relaxation": {"source": "a calculated one from the Open Quantum Materials Database", "space_group": "I4/mmm", "cell": {"a": 4.182, "c": 7.009}, "sites": [["Mg", "2a", 0, 0, 0], ["Mn", "2b", 0, 0, 0.5], ["Pt", "4d", 0, 0.5, 0.25]]}}, "notes_on_the_results": {"notes": ["Another structure of this formula, one from the Materials Project in space group Fm-3m, lies 48 meV per atom above the crystal.", "Its electrons could fill whole bands, but these overlap the next by at least 1.71 eV."]}, "run_times": {"relaxation_and_ground_state": ["The learned potential PET-OMat, first guess at the structure, which DFT may not use (4 atoms): 8 s on 4 vCPUs (AMD EPYC).", "Our DFT code, r²SCAN single point, 7 runs (spin-polarised): from 7 s (4 atoms, 144 k-points) to 19 s (8 atoms, 720 k-points) on 4 vCPUs (AMD EPYC), summing to 78 s.", "Our DFT code, r²SCAN single point, 4 runs (spin-polarised, light settings): from 8 s (16 atoms, 200 k-points) to 15 s (16 atoms, 216 k-points) on 16 vCPUs (AMD EPYC), summing to 41 s.", "Our DFT code, r²SCAN relaxation (4 atoms, 600 k-points, spin-polarised, 6 steps): 13 s on 4 vCPUs (AMD EPYC).", "Our DFT code, r²SCAN relaxation, 3 runs (spin-polarised): from 11 s (8 atoms, 720 k-points, 4 steps) to 17 s (4 atoms, 3,456 k-points, 6 steps) on 16 vCPUs (AMD EPYC), summing to 41 s.", "Our DFT code, r²SCAN single point with band energies (8 atoms, 720 k-points, bands at 186 k-points, spin-polarised): 13 s on 16 vCPUs (AMD EPYC).", "Our DFT code, r²SCAN single point with density of states (8 atoms, 144 k-points, 1,152-point k-mesh for the density of states, spin-polarised): 25 s on 4 vCPUs (AMD EPYC).", "Our DFT code, r²SCAN+SOC single point with density of states (8 atoms, 144 k-points, 1,152-point k-mesh for the density of states): 22 s on 16 vCPUs (AMD EPYC).", "Together these used 39 vCPU-minutes."]}}